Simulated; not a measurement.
{"formula": "HfTi5In4", "space_group": "P4/mmm", "property": "plasma frequency and Fermi velocity", "method": {"name": "r²SCAN", "program": "The DFT code and BoltzTraP2 26.3.1", "known_error": "In our tests on 28 metals, its plasma frequencies missed the measured ones by 13% in the median and were mostly too high, most of all in the magnets Fe and FeSn, at 1.7 and 2.6 times the measured."}, "notes": ["BoltzTraP2 interpolated the bands from 1012 irreducible k-points. The sums over the Fermi surface are at 300 K, without spin–orbit coupling. The plasma frequency is Drude's, unscreened. All electrons are taken to have one mean free path λ, which isn't calculated. Correlations that make electrons heavier are left out.", "These are the figures of the magnetic order that is given, and can change much with that order.", "The remaining notes are on the crystal's structure and ground state.", "r²SCAN can give a metal moments that are too large, or that the real one lacks, and can choose the wrong order."], "caution": "The crystal's structure or ground state is in some doubt; see the notes after the results.", "structure": {"cell": {"a": 2.997, "c": 21.639}, "sites": [["Hf", "1a", 0, 0, 0], ["Ti", "1d", 0.5, 0.5, 0.5], ["Ti", "2h", 0.5, 0.5, 0.0992], ["Ti", "2h", 0.5, 0.5, 0.3018], ["In", "2g", 0, 0, 0.2018], ["In", "2g", 0, 0, 0.4016]], "relaxed_in": "r²SCAN", "starting_structure": "a calculated one from the Alexandria database"}, "values": {"plasma_frequency_eV": 2.86, "rms_fermi_velocity_1e5_m_per_s": 3.74, "resistivity_times_mean_free_path_1e-16_ohm_m2": 24.5, "lowest_plasma_frequency_eV": 0.96, "highest_plasma_frequency_eV": 3.44, "resistivity_times_mean_free_path_along_best_axis_1e-16_ohm_m2": 17.2, "resistivity_times_mean_free_path_along_worst_axis_1e-16_ohm_m2": 172}, "ground_state": {"method": "r²SCAN", "program": "dft", "energy_above_hull_meV_per_atom": 35, "magnetic_order": "antiferromagnetic", "kind_of_order_is_decided_in_this_method": false}, "notes_on_the_results": {"notes": ["The plasma frequency is 3.44 eV in the ab plane and 0.96 along c, with a root mean square of 2.86. On their own k-mesh, these sums have 0.43 states per eV and atom at the Fermi level.", "The resistivity times λ is 17.2 × 10⁻¹⁶ Ω m² in the ab plane and 172 along c, with a harmonic mean of 24.5.", "The remaining notes are on the crystal's structure and ground state.", "The magnetic order is undecided, since the lowest states are too close to rank with confidence."]}, "run_times": {"this_property": ["r²SCAN single point with band energies, 10 runs (20 atoms, 288 k-points, spin-polarised): from 58 s (bands at 42 k-points) to 2.8 min (bands at 320 k-points) on 16 vCPUs (AMD EPYC), summing to 21 min.", "BoltzTraP2, band interpolation and Boltzmann transport, 5 runs (20 atoms): from 5 s (28 bands, 42 irreducible k-points) to 16 s (30 bands, 1,012 irreducible k-points) on 4 vCPUs (AMD EPYC), summing to 46 s.", "Together these used 5.7 vCPU-hours."]}}